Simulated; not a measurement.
{"material": "ZrO2, as a (111) film at -1% biaxial strain", "wanted": "its permittivity, stiffness and piezoelectric constants", "series": ["Fluorite oxides, in a cell of 32 formula units, as a (111) film at -1% strain: the host changes", "ZrO2, in a cell of 32 formula units, as a film at -1% strain: the film's plane changes", "ZrO2, in a cell of 32 formula units, as a (111) film: the strain changes"], "method": "Plane-wave PAW DFT in our DFT code, at 0 K, in a neutral periodic cell of 32 formula units, Zr32O64, with a smooth cutoff centred at 570 eV (510 in HSE06). Structures were searched with the learned potential PET-MAD, and relaxed on the forces of r²SCAN+rVV10. The film is a bulk cell with no surfaces, whose plane is held at this strain from the same composition's stress-free polar phase (positive is tensile). It can stretch and shear out of that plane. The other phases are clamped to that plane, each in the lowest of the orientations that fit it best. One that wasn't found may last in an orientation that fits less well. Values in r²SCAN, PBEsol and LDA are each relaxed again in that functional, on its own lattice. Gaps are between the last filled and the first empty level on four k-points that include Γ, after a search for lower electronic states, and HSE06's are on the r²SCAN+rVV10 structures. Optical permittivities and Born charges are by perturbation theory, on k-points that our DFT code refines. The ions' harmonic response, the stiffness and the Berry phases are by finite differences on the k-point (¼, ¼, ¼).", "definitions": "Permittivities are relative and at fixed strain, stiffnesses are at fixed field, and piezoelectric constants are the proper ones. All are those of one domain, with no part from moving walls, hopping defects or a change of phase. Axes 1, 2 and 3 are x, y and z, which lie along or near each cell's a, b and c. In the polar phase a is the long axis, and c points along the polarisation as counted from the fluorite structure. The tetragonal phase has a cell like the fluorite's, and its fourfold axis is that of its largest shift, which is usually a. d33f is along the normal of the film, with the plane across it clamped. A mean is a third of the trace. Stiffnesses are the slopes of the stress in the strained state, and C13 is that of σ3. The effective polar frequency is that at which one vibration with all the Born charges' strength would give the ions' part of the permittivity. The shifts are means along axis 3, for a field or a strain along it, and linearity is tested only there. Coordinations are Hoppe's effective ones.", "known_errors": ["Mean errors of r²SCAN+rVV10 against measurements at room temperature, with marks that were set beforehand: monoclinic and polar fluorites' static permittivity, 17% on 4 values (mark 25%); bulk yttria-stabilised zirconia's static permittivity, 21% on 4 values (mark 20%) and 44% on 1 change with doping, which misses; doped tetragonal and cubic films' static permittivity, 41% on 6 values (mark 25%), which misses; yttria-stabilised zirconia's optical permittivity, 9% on 1 value (mark 10%).", "For HfO2 and its alloys alone, the sizes were off by these amounts: static permittivity −31 to +145% (8 values).", "For ZrO2 and its alloys alone, the sizes were off by these amounts: static permittivity −11 to +27% (6 values); optical permittivity +9% (1 value).", "Laboratories differ by up to about half on these permittivities. Stiffnesses, piezoelectric constants, strained films and uncompensated vacancies weren't checked against measurements.", "Against denser k-meshes, in one or two doped cells, the semilocal permittivities, stiffnesses and e33 moved by 0.2% at most, and the shears' e by under 2%, but the one k-point splits tetragonal HfO2's two equal principal values by up to 6%.", "In 16 polar cells VASP, along our DFT code's patterns of shifts, differed on average by 2.9% in the ions' part of ε33, 3.7% in e33 and 0.6% in C33.", "In 3 doped hafnias, the standard deviation between two or three quasi-random arrangements was 0 to 2% in the monoclinic phase's mean static permittivity, 1 to 5% in the polar one's, 18 to 39% in the tetragonal one's and 7 to 43% in e33.", "In 5 doped zirconias, the standard deviation between two or three quasi-random arrangements was 0 to 1% in the monoclinic phase's mean static permittivity, 1 to 10% in the polar one's, 2 to 7% in the tetragonal one's and 3 to 32% in e33."], "phases": {"polar orthorhombic (Pca2₁)": {"mean_static_permittivity": {"r²SCAN+rVV10": 24.3, "r²SCAN": 25.0, "PBEsol": 25.5, "LDA": 23.9}, "static_permittivity_normal_to_the_film": {"r²SCAN+rVV10": 25.0, "r²SCAN": 25.8, "PBEsol": 26.3, "LDA": 24.5}, "static_permittivity_11_22_33": {"r²SCAN+rVV10": [20.9, 25.9, 26.1], "r²SCAN": [21.3, 26.8, 26.8], "PBEsol": [22.0, 27.8, 26.7], "LDA": [20.7, 25.8, 25.0]}, "mean_optical_permittivity": {"r²SCAN+rVV10": 5.07, "r²SCAN": 5.05, "PBEsol": 5.53, "LDA": 5.51}, "e33_C_per_m2": {"r²SCAN+rVV10": -1.87, "r²SCAN": -1.66, "PBEsol": -1.76, "LDA": -2.03}, "e31_C_per_m2": {"r²SCAN+rVV10": -1.44, "r²SCAN": -1.65, "PBEsol": -1.35, "LDA": -1.06}, "e32_C_per_m2": {"r²SCAN+rVV10": -1.95, "r²SCAN": -1.93, "PBEsol": -1.84, "LDA": -1.79}, "e15_C_per_m2": {"r²SCAN+rVV10": -0.21, "r²SCAN": -0.25, "PBEsol": -0.21, "LDA": -0.15}, "e24_C_per_m2": {"r²SCAN+rVV10": 0.73, "r²SCAN": 0.75, "PBEsol": 0.78, "LDA": 0.77}, "d33f_pm_per_V": {"r²SCAN+rVV10": -2.88, "r²SCAN": -3.08, "PBEsol": -2.74, "LDA": -2.45}, "C11_C22_C33_GPa": {"r²SCAN+rVV10": [406, 395, 374], "r²SCAN": [387, 395, 383], "PBEsol": [393, 382, 364], "LDA": [427, 400, 370]}, "C23_C13_C12_GPa": {"r²SCAN+rVV10": [130, 123, 164], "r²SCAN": [131, 116, 154], "PBEsol": [130, 124, 162], "LDA": [137, 139, 182]}, "C44_C55_C66_GPa": {"r²SCAN+rVV10": [90, 96, 133], "r²SCAN": [88, 91, 128], "PBEsol": [84, 91, 127], "LDA": [89, 99, 137]}, "gap_eV": {"r²SCAN+rVV10": 4.42, "r²SCAN": 4.42, "PBEsol": 3.88, "LDA": 3.92, "HSE06": 5.54}, "lattice_constants_A": {"r²SCAN+rVV10": [5.247, 5.043, 5.066], "r²SCAN": [5.262, 5.053, 5.081], "PBEsol": [5.233, 5.032, 5.054], "LDA": [5.191, 4.998, 5.014]}, "what_explains_them_in_r²SCAN+rVV10": {"angles_deg": [89.2, 89.3, 89.3], "volume_per_cation_site_A3": 33.5, "density_g_per_cm3": 6.108, "by_element": {"Zr": {"coordination": 6.8, "bond_A": 2.14, "bader_charge_e": 2.69, "mean_born_charge_e": 5.38, "shift_against_O_pm_per_MV_per_cm": 0.85, "shift_against_O_pm_per_percent_of_strain": -1.31}, "O": {"coordination": 3.4, "bond_A": 2.139, "bader_charge_e": -1.34, "mean_born_charge_e": -2.69}}, "mean_stress_in_the_plane_GPa": -4.0, "anions'_mean_polar_shift_A": 0.297, "effective_polar_frequency_per_cm": 315, "ions'_part_of_the_permittivity_33": {"linear": 21.1, "between fields of ±1 MV/cm": 21.1}, "with_the_ions_clamped": {"e33_C_per_m2": 0.66, "C33_GPa": 432}, "ions'_part_of_e33_C_per_m2": {"linear": -2.54, "between strains of ±0.5%": -2.54}}}, "tetragonal (P4₂/nmc)": {"orientation": "It has its fourfold axis at about 55° to the film's normal.", "mean_static_permittivity": {"r²SCAN+rVV10": 49.6, "r²SCAN": 59.7, "PBEsol": 52.5, "LDA": 40.0}, "static_permittivity_normal_to_the_film": {"r²SCAN+rVV10": 63.1, "r²SCAN": 80.4, "PBEsol": 65.9, "LDA": 45.7}, "static_permittivity's_principal_values": {"r²SCAN+rVV10": [18.2, 47.3, 83.4], "r²SCAN": [18.0, 53.0, 108.3], "PBEsol": [19.5, 50.7, 87.3], "LDA": [20.1, 41.7, 58.1]}, "mean_optical_permittivity": {"r²SCAN+rVV10": 5.11, "r²SCAN": 5.08, "PBEsol": 5.58, "LDA": 5.6}, "gap_eV": {"r²SCAN+rVV10": 4.6, "r²SCAN": 4.61, "PBEsol": 4.01, "LDA": 3.99, "HSE06": 5.69}, "lattice_constants_A": {"r²SCAN+rVV10": [5.203, 5.068, 5.07], "r²SCAN": [5.228, 5.08, 5.082], "PBEsol": [5.181, 5.056, 5.058], "LDA": [5.117, 5.018, 5.02]}, "share_of_Hf_and_Zr_with_eight_bonds_of_those_that_vacancies_allow": {"r²SCAN+rVV10": 1.0, "r²SCAN": 1.0, "PBEsol": 1.0, "LDA": 1.0}, "what_explains_them_in_r²SCAN+rVV10": {"angles_deg": [88.9, 89.8, 89.5], "volume_per_cation_site_A3": 33.41, "density_g_per_cm3": 6.124, "by_element": {"Zr": {"coordination": 6.7, "bond_A": 2.153, "bader_charge_e": 2.7, "mean_born_charge_e": 5.45, "shift_against_O_pm_per_MV_per_cm": 2.36}, "O": {"coordination": 3.3, "bond_A": 2.153, "bader_charge_e": -1.35, "mean_born_charge_e": -2.73}}, "mean_stress_in_the_plane_GPa": -1.8, "anions'_mean_tetragonal_shift_along_a_b_c_A": [0.26, 0.0, 0.0], "effective_polar_frequency_per_cm": 208, "ions'_part_of_the_permittivity_33": {"linear": 60.0, "between fields of ±1 MV/cm": 59.9}}}, "monoclinic (P2₁/c)": {"orientation": "It has its long axis (when stress-free) at about 55° to the film's normal, its twofold axis at about 55° to the film's normal and the normal within its acute angle.", "mean_static_permittivity": {"r²SCAN+rVV10": 23.9, "r²SCAN": 24.0, "PBEsol": 24.1, "LDA": 23.5}, "static_permittivity_normal_to_the_film": {"r²SCAN+rVV10": 22.0, "r²SCAN": 22.1, "PBEsol": 22.5, "LDA": 22.2}, "static_permittivity's_principal_values": {"r²SCAN+rVV10": [16.8, 23.3, 31.6], "r²SCAN": [16.9, 23.6, 31.5], "PBEsol": [17.6, 23.7, 31.0], "LDA": [17.4, 22.8, 30.4]}, "mean_optical_permittivity": {"r²SCAN+rVV10": 4.87, "r²SCAN": 4.85, "PBEsol": 5.29, "LDA": 5.3}, "gap_eV": {"r²SCAN+rVV10": 4.69, "r²SCAN": 4.72, "PBEsol": 4.17, "LDA": 4.13, "HSE06": 5.82}, "lattice_constants_A": {"r²SCAN+rVV10": [5.077, 5.182, 5.384], "r²SCAN": [5.09, 5.194, 5.406], "PBEsol": [5.07, 5.174, 5.376], "LDA": [5.029, 5.135, 5.314]}, "what_explains_them_in_r²SCAN+rVV10": {"angles_deg": [84.4, 87.7, 89.7], "volume_per_cation_site_A3": 35.21, "density_g_per_cm3": 5.811, "by_element": {"Zr": {"coordination": 6.3, "bond_A": 2.129, "bader_charge_e": 2.69, "mean_born_charge_e": 5.34, "shift_against_O_pm_per_MV_per_cm": 0.5}, "O": {"coordination": 3.2, "bond_A": 2.133, "bader_charge_e": -1.34, "mean_born_charge_e": -2.67}}, "mean_stress_in_the_plane_GPa": 0.3, "effective_polar_frequency_per_cm": 310, "ions'_part_of_the_permittivity_33": {"linear": 12.6, "between fields of ±1 MV/cm": 12.6}}}}, "changes": {"from": "ZrO2, as a (111) film at 0% biaxial strain", "the polar phase's static permittivity normal to the film": {"r²SCAN+rVV10": -0.1, "r²SCAN": -0.1, "PBEsol": -0.1, "LDA": -0.1, "methods_agree_on_the_sign": "too close to tell"}, "the polar phase's e33, in C/m²": {"r²SCAN+rVV10": -0.2, "r²SCAN": -0.17, "PBEsol": -0.19, "LDA": -0.25, "methods_agree_on_the_sign": "yes"}, "the polar phase's d33 with its plane clamped, in pm/V": {"r²SCAN+rVV10": -0.52, "r²SCAN": -0.54, "PBEsol": -0.55, "LDA": -0.56, "methods_agree_on_the_sign": "yes"}, "the tetragonal phase's static permittivity normal to the film, with its fourfold axis at about 55° to the film's normal": {"r²SCAN+rVV10": 12.2, "r²SCAN": 21.2, "PBEsol": 12.6, "LDA": 4.8, "methods_agree_on_the_sign": "yes"}, "the monoclinic phase's static permittivity normal to the film, with its long axis (when stress-free) at about 55° to the film's normal, its twofold axis at about 55° to the film's normal and the normal within its acute angle": {"r²SCAN+rVV10": -0.9, "r²SCAN": -0.8, "PBEsol": -0.7, "LDA": -0.5, "methods_agree_on_the_sign": "yes", "note": "In at least one method the other case's monoclinic cell is far from its pure phase."}}, "r²SCAN+rVV10_structure_of_the_polar_phase": {"cell_A": [[10.493, 0.064, 0.068], [0.057, 10.085, 0.068], [0.057, 0.064, 10.132]], "fractional_positions": {"Zr": "0.9848 0.9920 0.9998; 0.9848 0.9920 0.4998; 0.0157 0.7585 0.7507; 0.0157 0.7585 0.2507; 0.9848 0.4920 0.9998; 0.9848 0.4920 0.4998; 0.0157 0.2585 0.7507; 0.0157 0.2585 0.2507; 0.7653 0.9904 0.7496; 0.7653 0.9904 0.2496; 0.7342 0.7590 0.0001; 0.7342 0.7590 0.5001; 0.7653 0.4904 0.7496; 0.7653 0.4904 0.2496; 0.7342 0.2590 0.0001; 0.7342 0.2590 0.5001; 0.4848 0.9920 0.9998; 0.4848 0.9920 0.4998; 0.5157 0.7585 0.7507; 0.5157 0.7585 0.2507; 0.4848 0.4920 0.9998; 0.4848 0.4920 0.4998; 0.5157 0.2585 0.7507; 0.5157 0.2585 0.2507; 0.2653 0.9904 0.7496; 0.2653 0.9904 0.2496; 0.2342 0.7590 0.0001; 0.2342 0.7590 0.5001; 0.2653 0.4904 0.7496; 0.2653 0.4904 0.2496; 0.2342 0.2590 0.0001; 0.2342 0.2590 0.5001", "O": "0.8676 0.8549 0.8747; 0.8831 0.8543 0.6242; 0.8676 0.8549 0.3747; 0.8831 0.8543 0.1242; 0.9342 0.5880 0.8163; 0.8152 0.5884 0.5671; 0.9342 0.5880 0.3163; 0.8152 0.5884 0.0671; 0.8676 0.3549 0.8747; 0.8831 0.3543 0.6242; 0.8676 0.3549 0.3747; 0.8831 0.3543 0.1242; 0.9342 0.0880 0.8163; 0.8152 0.0884 0.5671; 0.9342 0.0880 0.3163; 0.8152 0.0884 0.0671; 0.6171 0.8944 0.8740; 0.6331 0.8946 0.6244; 0.6171 0.8944 0.3740; 0.6331 0.8946 0.1244; 0.6848 0.6609 0.8176; 0.5649 0.6609 0.5672; 0.6848 0.6609 0.3176; 0.5649 0.6609 0.0672; 0.6171 0.3944 0.8740; 0.6331 0.3946 0.6244; 0.6171 0.3944 0.3740; 0.6331 0.3946 0.1244; 0.6848 0.1609 0.8176; 0.5649 0.1609 0.5672; 0.6848 0.1609 0.3176; 0.5649 0.1609 0.0672; 0.3676 0.8549 0.8747; 0.3831 0.8543 0.6242; 0.3676 0.8549 0.3747; 0.3831 0.8543 0.1242; 0.4342 0.5880 0.8163; 0.3152 0.5884 0.5671; 0.4342 0.5880 0.3163; 0.3152 0.5884 0.0671; 0.3676 0.3549 0.8747; 0.3831 0.3544 0.6242; 0.3676 0.3549 0.3747; 0.3831 0.3544 0.1242; 0.4342 0.0880 0.8163; 0.3152 0.0884 0.5671; 0.4342 0.0880 0.3163; 0.3152 0.0884 0.0671; 0.1171 0.8944 0.8740; 0.1331 0.8946 0.6244; 0.1171 0.8944 0.3740; 0.1331 0.8946 0.1244; 0.1848 0.6609 0.8176; 0.0649 0.6609 0.5672; 0.1848 0.6609 0.3176; 0.0649 0.6609 0.0672; 0.1171 0.3944 0.8740; 0.1331 0.3946 0.6244; 0.1171 0.3944 0.3740; 0.1331 0.3946 0.1244; 0.1848 0.1609 0.8176; 0.0649 0.1609 0.5672; 0.1848 0.1609 0.3176; 0.0649 0.1609 0.0672"}}, "notes_on_the_results": {"doubts": ["In every method the monoclinic cell lies 34 to 42% of the way from the pure phase to the tetragonal phase, so its permittivity can be far from an undistorted one's."]}, "run_times": ["one phase's search with PET-MAD, and its r²SCAN+rVV10 relaxations in our DFT code, 3 runs (96 atoms): 53 to 91 s each on 4 vCPUs (AMD EPYC).", "one phase's r²SCAN+rVV10 relaxations in our DFT code as a clamped film, with starts and steps from PET-MAD, 3 runs (96 atoms): 106 to 331 s each on 4 vCPUs (AMD EPYC).", "r²SCAN+rVV10 relaxations and responses to fields and strains, for 3 phases, in our DFT code (96 atoms): 3,933 s on 8 vCPUs (AMD EPYC).", "the phases relaxed again in r²SCAN, in our DFT code, with steps from PET-MAD (96 atoms): 198 s on 4 vCPUs (AMD EPYC).", "r²SCAN relaxations and responses to fields and strains, for 3 phases, in our DFT code (96 atoms): 2,397 s on 8 vCPUs (AMD EPYC).", "the phases relaxed again in PBEsol, in our DFT code, with steps from PET-MAD (96 atoms): 177 s on 4 vCPUs (AMD EPYC).", "PBEsol relaxations and responses to fields and strains, for 3 phases, in our DFT code (96 atoms): 1,651 s on 8 vCPUs (AMD EPYC).", "the phases relaxed again in LDA, in our DFT code, with steps from PET-MAD (96 atoms): 220 s on 4 vCPUs (AMD EPYC).", "LDA relaxations and responses to fields and strains, for 3 phases, in our DFT code (96 atoms): 1,587 s on 8 vCPUs (AMD EPYC).", "HSE06 single points in our DFT code, with a search for lower electronic states (96 atoms): 27 s on one H200."]}